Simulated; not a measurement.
{"material": "amorphous Hf₅₀La₂₉Zr₂₁ oxynitride with 17% N", "family": "amorphous high-κ oxides", "design": {"base": "Hf", "second": "Zr", "second_percent": 21, "third": "La", "third_percent": 29, "fourth": null, "fourth_percent": 0, "nitrogen": 17}, "nominal_atomic_percent": {"Hf": 18.45, "La": 10.7, "N": 10.73, "O": 52.37, "Zr": 7.75}, "method": "One cell of this glass, which learned potentials quenched from the melt and DFT then relaxed. One cell's values scatter about the glass's. Springs kept the hot anions from pairing. So fast a quench leaves more disorder than a real glass has, and the composition may really crystallise or unmix. VASP then calculated the cells in r²SCAN+rVV10 at one k-point, without spin. A cell counts as relaxed if no force is over 0.15 eV/Å. A learned potential proposes how the ions follow a strain or a field, and directions in which it slides are pinned. That can leave one cell's modulus a fifth too high. The moduli are Voigt's averages, an upper bound. Neighbours are counted within 1.32 times the cation's usual distance to its three nearest anions, and their means are over the cations. The mean bond length averages each kind of bond's median. The formation energy is from the elements' crystals and molecules, whose runs had their own cutoff and k-meshes, with no correction. The electrons' responses are plain r²SCAN's. The spectrum is of independent electrons on a finer mesh, with the empty bands raised by HSE06's shift. Tauc's line is fitted where α is 30,000 to 200,000 per cm, and no gap is given where it ends well below the cells' lowest transitions. The index is at 633 nm, from ε∞ in a finite field, with that spectrum's dispersion.", "check_against_measurements": {"summary": "Against measurements on dense films and bulk glasses of oxides and oxynitrides, this method's mean error, and its root-mean-square error in a change, were: density 1% low and 5% (45 cases); Young's modulus 18% low and 21% (29 cases); index 1% high and 3% (34 cases); dielectric constant κ 3% low and 37% (76 cases); Tauc gap 13% low and 23% (31 cases, and 1 with no value). Over amorphous materials of all sorts, they were 1% high and 2% for 50 bond lengths, and 1% high and 13% for 53 coordination numbers. No formation energy or thermal conductivity was compared.", "properties": {"density": {"bar": "met", "least_change_taken_as_resolved": "12%"}, "Young's modulus": {"bar": "missed, with an error in a change of 21% (23% among films), against a bar of 11% and 64% for predicting no change", "least_change_taken_as_resolved": "26%"}, "refractive index": {"bar": "missed, with an error in a change of 4.1% among films, against a bar of 3.5% and 19% for predicting no change", "least_change_taken_as_resolved": "7%"}, "dielectric constant κ": {"bar": "missed, with an error in a change of 37% (45% among films), against a bar of 15% and 90% for predicting no change", "least_change_taken_as_resolved": "57%"}, "Tauc gap": {"bar": "missed, with an error in a change of 23%, against a bar of 9% and 39% for predicting no change", "least_change_taken_as_resolved": "26%"}, "mean bond length": {"bar": "missed, with an error in a change of 2.7% among films, against a bar of 2% and 22% for predicting no change", "least_change_taken_as_resolved": "4%"}, "mean coordination number": {"bar": "missed, with an error in a change of 13% (15% among films), against a bar of 10% and 69% for predicting no change", "least_change_taken_as_resolved": "17%"}}}, "atoms_in_the_cell": {"Hf": 19, "La": 11, "N": 11, "O": 54, "Zr": 8}, "density_g_per_cm3": 7.952, "youngs_modulus_gpa": 116.09, "mean_coordination": 6.526, "mean_bond_length_angstrom": 2.246, "formation_energy_ev_per_atom": -3.384, "bulk_modulus_gpa": 110.024, "shear_modulus_gpa": 43.836, "failures": [], "structure_from_the_learned_potential": {"cubic_cell_side_angstrom": 11.202, "positions_angstrom": {"Hf": [[8.351, 0.172, 8.2], [2.62, 8.918, 2.54], [10.965, 10.247, 6.167], [2.634, 0.043, 4.744], [8.18, 9.087, 5.256], [1.681, 3.716, 3.02], [8.806, 4.534, 8.283], [9.905, 4.781, 1.887], [6.596, 5.72, 10.816], [5.942, 3.082, 8.315], [4.857, 0.606, 10.156], [6.133, 6.069, 6.051], [0.788, 3.248, 10.399], [7.615, 8.045, 8.534], [9.498, 4.701, 4.984], [7.486, 2.351, 5.758], [4.58, 3.109, 4.739], [4.818, 8.707, 4.829], [10.649, 9.232, 2.977]], "La": [[10.975, 7.302, 7.851], [5.805, 0.384, 2.595], [2.99, 8.739, 7.793], [0.229, 2.492, 7.074], [8.415, 2.525, 11.103], [4.733, 8.52, 10.873], [3.183, 5.27, 8.639], [11.114, 10.365, 9.965], [1.8, 0.681, 1.362], [9.8, 1.275, 3.118], [1.373, 6.515, 4.778]], "N": [[9.683, 10.436, 4.52], [6.507, 2.468, 3.933], [7.187, 4.213, 9.506], [5.409, 2.077, 6.426], [2.21, 5.431, 2.064], [1.345, 10.15, 3.646], [3.88, 10.258, 6.098], [8.966, 6.458, 9.066], [3.357, 7.486, 3.986], [8.345, 5.648, 0.844], [11.084, 4.674, 3.695]], "O": [[9.46, 2.721, 5.194], [8.812, 0.396, 10.182], [6.887, 9.363, 2.218], [4.445, 3.8, 2.557], [4.478, 2.662, 9.672], [2.694, 4.082, 4.726], [10.934, 6.05, 0.75], [10.363, 5.085, 6.754], [0.186, 7.921, 10.313], [9.06, 7.966, 3.825], [1.696, 3.287, 8.502], [9.192, 9.414, 7.094], [10.623, 3.25, 0.766], [7.157, 7.813, 0.12], [7.7, 4.518, 6.332], [4.301, 1.281, 0.799], [7.978, 0.602, 1.558], [4.779, 7.502, 6.502], [7.679, 7.37, 6.603], [1.65, 5.099, 10.396], [4.599, 5.186, 10.838], [2.186, 2.989, 0.891], [1.169, 0.598, 6.016], [10.223, 3.476, 9.25], [10.668, 10.731, 1.56], [6.448, 7.544, 4.319], [6.373, 10.089, 5.053], [2.749, 9.862, 0.748], [3.673, 1.524, 3.882], [10.304, 0.47, 7.736], [1.886, 6.591, 7.15], [6.019, 7.048, 9.19], [6.329, 3.371, 0.797], [0.853, 1.865, 3.152], [5.975, 6.059, 1.858], [9.283, 8.534, 1.395], [0.104, 8.289, 5.586], [2.938, 7.424, 9.816], [0.912, 1.204, 10.408], [8.898, 9.119, 9.874], [5.133, 4.715, 7.301], [6.768, 9.866, 8.018], [8.108, 2.413, 7.83], [3.953, 10.375, 9.232], [3.567, 7.453, 1.293], [5.466, 5.026, 4.449], [0.868, 7.887, 2.267], [0.781, 9.493, 7.934], [6.28, 0.994, 8.771], [8.599, 3.184, 2.267], [6.087, 10.584, 11.136], [4.119, 10.09, 3.375], [8.264, 5.431, 3.543], [7.69, 0.458, 6.261]], "Zr": [[7.559, 7.425, 2.391], [6.786, 4.12, 2.66], [1.67, 6.735, 0.368], [5.624, 11.158, 6.776], [4.034, 5.988, 2.713], [9.511, 7.186, 10.994], [8.022, 10.056, 0.516], [4.197, 3.416, 0.547]]}}, "structure_relaxed_by_dft": {"cubic_cell_side_angstrom": 11.166, "positions_angstrom": {"Hf": [[8.319, 11.019, 8.35], [2.582, 8.907, 2.466], [10.894, 10.231, 6.167], [2.574, 0.112, 4.681], [8.088, 9.124, 5.282], [1.755, 3.693, 3.04], [8.778, 4.517, 8.234], [9.898, 4.755, 1.904], [6.562, 5.633, 10.817], [5.964, 3.04, 8.276], [4.865, 0.619, 10.123], [6.12, 6.08, 6.021], [0.792, 3.278, 10.383], [7.48, 7.89, 8.606], [9.444, 4.616, 4.989], [7.539, 2.144, 5.826], [4.642, 3.188, 4.907], [4.767, 8.721, 4.777], [10.605, 9.238, 2.967]], "La": [[10.878, 7.311, 7.796], [5.78, 0.415, 2.703], [2.937, 8.724, 7.709], [0.151, 2.407, 7.174], [8.387, 2.521, 11.058], [4.738, 8.433, 10.808], [3.217, 5.274, 8.568], [11.137, 10.342, 9.988], [1.833, 0.706, 1.317], [9.853, 1.328, 3.075], [1.379, 6.466, 4.782]], "N": [[9.598, 10.475, 4.508], [6.513, 2.53, 4.025], [7.169, 4.186, 9.483], [5.454, 1.94, 6.475], [2.184, 5.427, 2.058], [1.309, 10.159, 3.542], [3.79, 10.21, 6.008], [8.966, 6.427, 9.048], [3.315, 7.513, 3.93], [8.32, 5.726, 0.937], [11.063, 4.593, 3.695]], "O": [[9.468, 2.623, 5.211], [8.847, 0.422, 10.263], [6.765, 9.247, 2.114], [4.436, 3.801, 2.552], [4.496, 2.657, 9.645], [2.754, 4.211, 4.714], [10.904, 5.902, 0.618], [10.334, 5.049, 6.726], [0.161, 7.917, 10.29], [9.033, 8.003, 3.848], [1.678, 3.309, 8.468], [9.187, 9.303, 7.045], [10.598, 3.16, 0.818], [7.168, 7.776, 10.917], [7.676, 4.508, 6.298], [4.351, 1.298, 0.833], [7.901, 0.6, 1.618], [4.708, 7.469, 6.432], [7.636, 7.321, 6.626], [1.739, 5.065, 10.357], [4.541, 5.22, 10.85], [2.194, 2.995, 0.902], [1.128, 0.597, 6.006], [10.178, 3.476, 9.277], [10.613, 10.709, 1.501], [6.464, 7.58, 4.364], [6.287, 10.143, 4.983], [2.768, 9.861, 0.627], [3.71, 1.625, 4.009], [10.22, 0.376, 7.8], [1.847, 6.567, 7.138], [5.872, 6.787, 9.039], [6.335, 3.533, 0.774], [0.993, 1.808, 3.213], [5.949, 6.134, 1.847], [9.191, 8.521, 1.363], [0.161, 8.324, 5.515], [2.92, 7.442, 9.753], [0.977, 1.238, 10.326], [8.819, 9.244, 9.682], [5.038, 4.522, 7.053], [6.663, 9.676, 8.021], [8.108, 2.486, 7.776], [4.113, 10.506, 8.856], [3.532, 7.439, 1.257], [5.474, 5.086, 4.375], [0.813, 7.893, 2.16], [0.762, 9.463, 7.921], [6.408, 1.006, 8.895], [8.566, 3.201, 2.279], [6.064, 10.494, 11.038], [4.038, 10.112, 3.307], [8.255, 5.442, 3.577], [7.663, 0.27, 6.432]], "Zr": [[7.574, 7.401, 2.451], [6.754, 4.15, 2.706], [1.659, 6.714, 0.333], [5.488, 11.05, 6.904], [4.021, 5.985, 2.704], [9.481, 7.14, 10.959], [7.985, 10.067, 0.519], [4.196, 3.423, 0.55]]}}, "run_times": ["melt and quench on the learned potential PET-MAD-S 1.6 (with VASP's single points, to correct its pressure), 6 runs (100 to 103 atoms): 5,540 to 7,752 s each on 4 vCPUs (AMD EPYC, Intel Xeon).", "r²SCAN+rVV10 relaxation in VASP, 6 runs (100 to 103 atoms): 738 to 4,973 s each on 16 vCPUs (AMD EPYC).", "r²SCAN response to a field in VASP, 4 runs (103 atoms): 1,870 to 3,508 s each on 16 vCPUs (AMD EPYC, Intel Xeon).", "r²SCAN+rVV10 force constants in VASP, 4 runs (103 atoms): 678 to 2,569 s each on 16 vCPUs (AMD EPYC, Intel Xeon).", "r²SCAN+rVV10 elastic constants in VASP, 6 runs (100 to 103 atoms): 1,024 to 3,090 s each on 16 vCPUs (AMD EPYC, Intel Xeon).", "HSE06 levels in VASP, 4 runs (103 atoms): 283 to 346 s each on 16 vCPUs (AMD EPYC, Intel Xeon).", "r²SCAN optical spectrum in VASP, 4 runs (103 atoms): 690 to 1,267 s each on 16 vCPUs (AMD EPYC, Intel Xeon)."]}